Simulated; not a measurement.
{"formula": "Y3Cu4Zn4", "space_group": "Immm", "property": "orbital make-up of the electronic states", "method": {"name": "r²SCAN, with Löwdin's projections of the states", "program": "our DFT code", "known_error": "In our tests on 61 crystals, our DFT code and VASP agreed within 0.05 eV on a centre and 1 point on a share nine times in ten, but another choice of orbitals often changes a share by 10 to 60% of itself, and typically moves a centre by 0.1 eV, or by 0.3 for an early metal's d and 0.7 for a metal's p."}, "notes": ["Our DFT code projects the states on free atoms' orbitals, made orthogonal by Löwdin's method, and our own script averages over energy, so counts and shares are approximate.", "A shell's centre is the mean energy of the middle 80% of its filled states, over all its element's atoms, and its marks are the means around their 10% and 90% points. Its count includes its share of the bonds, so a formally empty shell has one too.", "In our tests against measurement (in arXiv:1505.05245 and arXiv:2007.11150), r²SCAN put the d states of Zn and Cd 1.6 to 3.2 eV too high.", "Energies are from the Fermi level, and states are counted down to −12 eV, or −17 for Y 4d and Zn 3d. A shell may have gaps between its marks, so its centre is a mean and needn't be a level. Weight in a distant band can pull a mark far out, and the centre too.", "Densities of states are of both spins, and are converged to about 5%, except beside narrow peaks and in dips. Those at the Fermi level are averaged over about 0.1 eV, so beside a steep edge they take in its tail.", "The d shell of Y is wide enough to take in part of the neighbours' states, so its weight in the filled states and at the Fermi level can be too high."], "caution": "Some of these results are doubtful; see the notes after them.", "structure": {"cell": {"a": 3.731, "b": 4.138, "c": 25.758}, "sites": [["Y", "2a", 0, 0, 0], ["Y", "4j", 0.5, 0, 0.352], ["Cu", "4i", 0, 0, 0.4526], ["Cu", "4j", 0.5, 0, 0.1911], ["Zn", "4i", 0, 0, 0.253], ["Zn", "4j", 0.5, 0, 0.0967]], "relaxed_in": "r²SCAN", "starting_structure": "a calculated one from the Alexandria database"}, "values": {"filled_shells": {"Y 4d": {"electrons_per_atom": 2.4, "centre_eV": -2.12, "lower_mark_eV": -5.4, "upper_mark_eV": -0.2}, "Cu 3d": {"electrons_per_atom": 9.7, "centre_eV": -3.24, "lower_mark_eV": -3.8, "upper_mark_eV": -2.6}, "Zn 3d": {"electrons_per_atom": 10.0, "centre_eV": -7.36, "lower_mark_eV": -7.6, "upper_mark_eV": -7.1}}, "states_at_the_fermi_level_per_eV_per_atom": 0.61, "mean_states_per_eV_per_atom_in_ranges_from_the_fermi_level": {"−1.5 to 0 eV": 0.47, "−0.3 to 0 eV": 0.63, "0 to 0.3 eV": 0.59, "0 to 1.5 eV": 0.57}, "shares_at_the_fermi_level_percent": {"Y 4d": 51, "Cu 3d": 5, "Zn 3d": 1, "the rest": 43}, "states_at_the_fermi_level_per_eV_per_atom_of_its_element": {"Y 4d": 1.13, "Cu 3d": 0.089, "Zn 3d": 0.011}}, "ground_state": {"method": "r²SCAN", "program": "our DFT code", "energy_above_hull_meV_per_atom": 38, "magnetic_order": "none"}, "notes_on_the_results": {"notes": ["Within 1.5 eV of the Fermi level the density of states, per eV and atom and averaged over about 0.1 eV, is highest (0.69) at +0.50 eV. Within 1.5 eV of the Fermi level it is lowest (0.32) at the lower end of that range.", "The rest of the states lies in shells that aren't named, such as most elements' outer s, or in no orbital, as between the atoms. At the Fermi level it is so large that the named shells are a poor description. Most metals' empty p shells aren't projected on, so their neighbours' counts and shares take in part of that weight."]}, "run_times": {"this_property": ["Our DFT code, r²SCAN single point with density of states (11 atoms, 10×10×10 k-mesh, 18×18×18 k-mesh for the density of states): 85 s on 16 vCPUs (AMD EPYC)."]}}